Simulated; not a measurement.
{"formula": "ZrFeSi", "space_group": "Pnma", "property": "surface energy and work function", "of": {"face": "(1 0 1)", "termination": "ZrSi, with Zr at 0.34 Å beneath it as cut"}, "method": {"name": "r²SCAN on a slab", "program": "dft", "known_error": "In our r²SCAN tests on four faces of Fe and Ni, work functions were 0.25 to 1.0 eV too low, and Fe's mean surface energy matched measurement; other magnets' are untested."}, "notes": ["The slab was started in the crystal's magnetic order, and no other was tried at the face.", "The surface stress is rough: in our test on one face of a metal, it went from 0.8 to 1.9 N/m with the mesh and the thickness.", "The moments are sizes, for each element's outermost atoms, however deep those lie. Each is within a sphere whose radius is about 0.4 of its atom's shortest bond, so a change in that bond at the face changes the value by that alone.", "The cut breaks 16.2 Zr–Fe (3.02 to 3.22 Å), 16.2 Zr–Si (2.71 to 2.78 Å), 16.2 Zr–Zr (3.30 to 3.48 Å) and 5.4 Fe–Si (2.58 Å) bonds per nm², for the two new faces together.", "The slab is bare and stoichiometric. A learned potential (PET-OMat) chose its cut and starting positions, from which r²SCAN relaxed it. A reconstruction may have been missed, and no other thickness was tried.", "The remaining notes are on the crystal's structure and ground state.", "r²SCAN can give a metal moments that are too large, or that the real one lacks, and can choose the wrong order."], "structure": {"cell": {"a": 6.601, "b": 3.657, "c": 7.658}, "sites": [["Zr", "4c", -0.0326, 0.25, 0.1772], ["Fe", "4c", 0.3699, 0.25, 0.9405], ["Si", "4c", 0.2348, 0.25, 0.6248]], "relaxed_in": "r²SCAN", "starting_structure": "a calculated one from the Materials Project", "slab": {"atoms": 36, "thickness_A": 15.0, "surface_cell": {"a": 3.66, "b": 10.11, "gamma": 90.0}}}, "values": {"surface_energy_J_per_m2": 2.25, "work_function_eV": 3.52, "tensile_surface_stress_averaged_over_directions_N_per_m": 0.6, "outer_atoms_move_out_from_slab_middle_A": {"Zr": -0.12, "Si": -0.03}, "moment_within_spheres_of_topmost_atoms_μB": {"Fe": 2.54}, "their_moment_within_spheres_in_the_crystal_μB": {"Fe": 2.35}}, "ground_state": {"method": "r²SCAN", "program": "dft", "energy_above_hull_meV_per_atom": 0, "magnetic_order": "ferromagnetic"}, "run_times": {"this_property": ["The learned potential PET-OMat, first guess at the structure, which DFT may not use (12 atoms): 9 s on 4 vCPUs (AMD EPYC).", "The learned potential PET-OMat, screening and relaxations of candidate slabs, 3 runs (at most 96 atoms): from 38 s (1 face) to 2.2 min (13 faces) on 16 vCPUs, summing to 4.7 min.", "r²SCAN relaxation in a fixed cell, 3 runs (spin-polarised, cell with vacuum): from 4.0 min (24 atoms, 50 k-points, 7 steps) to 7.3 min (36 atoms, 40 k-points, 6 steps) on 16 vCPUs (AMD EPYC), summing to 18 min.", "r²SCAN single point, 6 runs (spin-polarised): from 37 s (12 atoms, 1,215 k-points) to 8.4 min (36 atoms, 90 k-points, cell with vacuum) on 16 vCPUs (AMD EPYC), summing to 21 min.", "Together these used 12 vCPU-hours.", "These runs were for 3 cuts of its faces together."]}}